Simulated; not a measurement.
{"formula": "Ba2InGe2", "space_group": "P4/mbm", "property": "optical response and colour of a metal", "method": {"name": "r²SCAN", "program": "dft", "known_error": "In our tests on 21 metals, its reflectance near 633 nm missed the measured one by 4 percentage points in the median, but by 19 to 28 in copper, TiN and AuAl₂, and in an earlier test by 38 in VN."}, "notes": ["The spectrum is that of independent particles, without local fields or spin–orbit coupling. The free electrons' damping isn't calculated, but taken as 0.1 eV. The transitions between bands are smeared by 0.1 eV, and their lifetimes, which would smooth peaks and dips, are left out.", "A reflectance is a flat surface's at normal incidence, and the colour is that of its mirror reflection in daylight. They and ε are means over polarisations. The film is free-standing and has that mean ε, and the sunlight is AM1.5G. The sphere is far smaller than the wavelength, and a value for a range is a mean over photon energy.", "The lowest plasmon is taken as the first energy at which ε₁ rises through zero with an ε₂ under 2, or under 5 if that zero is sharp. The strongest peak of energy loss can lie far higher. Over 8 eV ε₁ often grazes zero, so the plasmon can be many eV wide, and another zero could have counted. Its energy hasn't been tested against measurement."], "structure": {"cell": {"a": 7.74, "c": 5.175}, "sites": [["Ba", "4g", 0.1773, 0.6773, 0], ["In", "2b", 0, 0, 0.5], ["Ge", "4h", 0.3841, 0.8841, 0.5]], "relaxed_in": "r²SCAN", "starting_structure": "a calculated one from the Alexandria database"}, "values": {"unscreened_plasma_energy_of_free_electrons_eV": 2.65, "least_unscreened_plasma_energy_over_polarisations_eV": 2.13, "polarisation_of_plasmon_and_onset": "across c", "lowest_plasmon_eV": 9.44, "interband_onset_eV": null, "reflectance_percent": {"450 nm": 46, "550 nm": 49, "633 nm": 53, "650 nm": 53}, "permittivity_at_633_nm": {"ε1": -2.0, "ε2": 20}, "interband_ε2": {"0.5 eV": 26, "0.75 eV": 39, "1 eV": 29, "1.25 eV": 20, "1.5 eV": 20, "2 eV": 20, "3 eV": 9.0, "5 eV": 8.0}, "plasmonic_quality_−ε1/ε2_at_633_nm": 0.1, "colour_CIELAB": {"L*": 76, "a*": 4, "b*": 4, "C*": 6}, "sunlight_absorbed_by_an_opaque_piece_percent": 48, "daylight_through_a_10_nm_film_percent": 30, "width_of_hyperbolic_range_eV": 0.0, "absorption_of_a_small_sphere_in_water_um2_per_um3": {"400 to 700 nm": 18, "700 to 1350 nm": 6.6}, "mean_interband_ε2_from_800_to_2500_nm": 27}, "ground_state": {"method": "r²SCAN", "program": "dft", "energy_above_hull_meV_per_atom": 125, "magnetic_order": "none"}, "notes_on_the_results": {"notes": ["The free electrons' plasma energy is 2.65 eV (2.9 across c and 2.1 along c). The plasmon is given for light polarised across c, where the crystal conducts best. That polarisation's ε₁ first rises through zero at 0.52 eV, but with an ε₂ of 37 that is too damped to count as a plasmon. The lowest zero that is sharp, or has little loss, is the plasmon at 9.44 eV.", "Up to 8 eV, the mean ε₂ of the transitions between bands has local peaks of 39 at 0.8 eV and 8.0 at 5.0 eV. For light polarised across c, the ε₂ of the transitions between bands is already over 1 at 0.3 eV, the lowest energy that is looked at, so no onset is given. A clear window, in which it stays under 1 just above the plasmon, is looked for only where the plasmon lies under 5 eV.", "At 633 nm, by axis, ε is −2.7 + 27i across c and −0.49 + 7.8i along c. Depending on the polarisation, it reflects 60% across c and 40% along c, a contrast of 20 points.", "The absorption of a small sphere of it in water has no strong, clear peak between 0.5 and 5 eV, but rises to 72 μm² per μm³ by 5 eV. The sphere's plasmon needs ε₁ near −3.5 and a small ε₂.", "From 2.08 eV to 5.28 eV, ε₁ is negative for one polarisation and positive for another, and that is the widest of several such stretches. But to count as hyperbolic it has to be larger in size than ε₂ in both, and no such range is 0.05 eV wide. Within that stretch it comes nearest at 3.72 eV, where ε is −4.2 + 6.7i across c and 6.8 + 6.8i along c."]}, "run_times": {"this_property": ["r²SCAN single point with independent-particle optics (10 atoms, 192 k-points, 96-point k-mesh for the optics, 166 bands, k·p interpolation between the k-points): 3.4 min on 4 vCPUs (Intel Xeon)."]}}